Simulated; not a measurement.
{"formula": "Sr2AuSn", "space_group": "P4/mmm", "property": "electric field gradients and quadrupole couplings", "method": {"name": "r²SCAN", "program": "dft", "known_error": "These runs use's own PAW data, which differ from the ground state's."}, "notes": ["The gradients are for atoms at rest. Vzz is the tensor's principal value of largest size. A coupling is the size of eQVzz/h, for the isotope's tabulated quadrupole moment Q (Stone, IAEA, INDC(NDS)-0833, 2021).", "Spin–orbit coupling is left out, which can move the gradients at and beside Au and Sn. In our tests it moved some heavy elements' by next to nothing, and Bi's in Bi₂Se₃ by over half."], "caution": "Some of these results are doubtful; see the notes after them.", "values": {"sites": {"Sr": {"Vzz_1e21_V_per_m2": -2.08, "asymmetry": 0.0, "isotope": "87Sr", "quadrupole_coupling_size_MHz": 15.3, "highest_NQR_line_MHz": 2.56}, "Au": {"Vzz_1e21_V_per_m2": 7.01, "asymmetry": 0.0, "Vzz_axis": "along c", "isotope": "197Au", "quadrupole_coupling_size_MHz": 92.8, "highest_NQR_line_MHz": 46.4}, "Sn": {"Vzz_1e21_V_per_m2": -24.0, "asymmetry": 0.0}}}, "structure": {"cell": {"a": 3.799, "c": 8.353}, "sites": [["Sr", "2g", 0, 0, 0.2322], ["Au", "1c", 0.5, 0.5, 0], ["Sn", "1d", 0.5, 0.5, 0.5]], "relaxed_in": "r²SCAN", "starting_structure": "a calculated one from the Alexandria database"}, "ground_state": {"method": "r²SCAN", "program": "dft", "energy_above_hull_meV_per_atom": 72, "magnetic_order": "none"}, "notes_on_the_results": {"notes": ["By Löwdin's projections in the DFT code, Au's d orbitals hold 9.72 electrons, and dxy + dx²−y² − (dxz + dyz)/2 − dz² is −0.01, with z along the axis of Vzz. These counts move charge from anions to cations, so they compare only between sites with like neighbours, and to about 0.03 electron. A positive imbalance makes Vzz more positive, but uneven p orbitals, which aren't counted, often outweigh it.", "The gradient at Au is less sure than the known error says. Those of linear gold(I) were 11 to 38% too small, and those of square-planar gold(III) up to 1.9 mm/s off, most of all where the measured one is near zero.", "At Sr and Sn, a coarser mesh of k-points may change the gradient by up to a quarter, or by 0.04 × 10²¹ V/m² where it is small."]}, "run_times": {"this_property": ["r²SCAN single point with electric field gradients (4 atoms, 8,100 k-points): 1.9 min on 4 vCPUs (Intel Xeon).", "r²SCAN single point with electric field gradients on a coarser k-mesh as a check (4 atoms, 3,150 k-points): 27 s on 4 vCPUs (Intel Xeon).", "r²SCAN single point (4 atoms, 1,800 k-points): 21 s on 4 vCPUs (AMD EPYC).", "Together these used 11 vCPU-minutes."]}}